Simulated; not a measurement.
{"formula": "CaAlSiN3", "space_group": "Cc", "property": "relaxed structure and ground state", "method": {"name": "optB88-vdW", "program": "VASP 6.6.1", "in_general": "The crystal is relaxed with density functional theory in VASP, a plane-wave PAW code, using optB88-vdW, a nonlocal van der Waals functional, with spin. DFT starts from a learned potential's guess (PET-MAD or PET-OMat) where that lies near the starting structure, and from the starting structure too where the guess goes far. A few collinear magnetic orders are tried wherever a moment survives, and the relaxation keeps the starting symmetry unless such an order lowers it. All this is at 0 K, for perfectly ordered crystals, without zero-point energy, spin–orbit coupling or a Hubbard U. VASP gives the energies, forces and stresses, and our own optimiser moves the atoms and the cell, with the stress corrected for the finite cutoff.", "caveats": ["Al and Si are usually mixed on one site. Here they are ordered, in Cc."]}, "values": {"volume_Å3_per_atom": 11.82, "density_g_per_cm3": 3.21, "formation_energy_eV_per_atom": -1.528, "band_gap_eV": 3.4, "least_direct_gap_eV": 3.43, "magnetic_order": "none"}, "structure": {"cell": {"a": 9.885, "b": 5.673, "c": 5.059, "beta": 90.13}, "sites": [["Ca", "4a", 0, 0.1856, 0], ["Al", "4a", 0.176, 0.3405, 0.4674], ["Si", "4a", 0.3282, 0.1575, 0.9723], ["N", "4a", -0.0051, 0.2492, 0.5096], ["N", "4a", 0.2147, 0.3593, 0.1033], ["N", "4a", 0.2935, 0.1169, 0.629]], "relaxed_in": "optB88-vdW", "starting_structure": "a guess, made by putting its elements into the structure of NaSi2N3 from the Materials Project", "before_relaxation": {"space_group": "Cc", "cell": {"a": 9.791, "b": 5.683, "c": 5.047, "beta": 90}, "sites": [["Ca", "4a", 0, 0.1641, 0], ["Al", "4a", 0.1707, 0.3461, 0.4715], ["Si", "4a", 0.3293, 0.1539, 0.9715], ["N", "4a", 0, 0.2733, 0.5141], ["N", "4a", 0.2191, 0.3747, 0.124], ["N", "4a", 0.2809, 0.1253, 0.624]]}}, "notes_on_the_results": {"notes": ["Relaxed CaAlSiN₃: space group Cc, 12 atoms in the primitive cell, 11.82 Å³ per atom, 3.21 g/cm³", "Neighbours: Ca has 5 N at 2.40 to 2.60 Å [1 more N at 3.21 Å]. Al has 4 N (2 at 1.88, 1 at 1.89 and 1 at 1.90 Å) [AlN₄ tetrahedron, angles 105 to 114°]. Si has 4 N (2 at 1.74 and 2 at 1.78 Å) [SiN₄ tetrahedron, angles 106 to 114°]. N1 has 1 Si at 1.74 Å, 1 Al at 1.88 Å (Si–N–Al 144°) and 3 Ca (1 at 2.47, 1 at 2.51 and 1 at 2.60 Å). N2 has 1 Si at 1.74 Å, 2 Al at 1.88 and 1.89 Å and 1 Ca at 2.40 Å. N3 has 2 Si at 1.78 Å, 1 Al at 1.90 Å and 1 Ca at 2.42 Å. The shortest Ca–Al distance is 3.06 Å, Ca–Si 3.07 Å, Si–Si 3.10 Å, Al–Si 3.10 Å, Al–Al 3.11 Å and Ca–Ca 3.29 Å.", "Formation energy: −1.528 eV per atom, from fcc Ca (space group Fm-3m), fcc Al (space group Fm-3m), Si (space group Fd-3m) and N₂ molecules.", "Magnetism: no moments survive from a start with parallel spins.", "Band gap (optB88-vdW): 3.40 eV, indirect, from a point near k = (0, 0, 0.17) to Γ. At their nearest, the two edges' k-points lie 0.21 Å⁻¹ apart. The least direct gap is 3.43 eV, at Γ. Here k is in the reciprocal axes of the conventional cell."]}, "run_times": {"this_calculation": ["The learned potential PET-MAD, first guess at the structure, which DFT may not use (12 atoms): 11 s on 4 vCPUs (AMD EPYC).", "VASP, optB88-vdW single point, 2 runs (12 atoms): 48 s (36 k-points, spin-polarised, light settings) and 75 s (144 k-points) on 16 vCPUs (AMD EPYC).", "The learned potential PET-OMat, finite-difference Hessian to precondition DFT's relaxation (12 atoms): 16 s on 4 vCPUs (Intel Xeon).", "VASP, optB88-vdW relaxation (12 atoms, 36 k-points, 3 steps): 3.0 min on 16 vCPUs (AMD EPYC).", "VASP, optB88-vdW single point with band energies (12 atoms, 72 k-points, bands at 137 k-points): 1.8 min on 16 vCPUs (AMD EPYC).", "Together these used 1.8 vCPU-hours."]}}